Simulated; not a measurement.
{"formula": "SrHfCu4Al2", "space_group": "P-6m2", "property": "Bader charges", "method": {"name": "r²SCAN, with Bader's analysis of the density", "program": "our DFT code", "known_error": "In our tests on over 100 crystals, our DFT code's and VASP's mean charges of an element differed by 0.01 e in the median, and by about 0.3 e at most, in perchlorates, where our DFT code's match a calculation with all the electrons."}, "notes": ["Sites are numbered by element in the order of the structure's list, and are given only where an element's atoms differ by 0.05 e or more.", "A Bader charge is not an oxidation state: in a salt it's usually smaller, and in an alloy it also counts how the atoms share the space.", "Our own script averages the atoms' charges, and gives any maximum of the density on a bond between two like atoms of a non-metal or metalloid to those atoms.", "Electrons between the atoms, as in an electride, count as an atom's unless the density has a maximum there.", "The values leave out spin–orbit coupling."], "caution": "The crystal's structure or ground state is in some doubt; see the notes after the results.", "structure": {"cell": {"a": 4.258, "c": 9.015}, "sites": [["Sr", "1a", 0, 0, 0], ["Hf", "1d", "1/3", "2/3", 0.5], ["Cu", "2g", 0, 0, 0.352], ["Cu", "2h", "1/3", "2/3", 0.2171], ["Al", "2i", "2/3", "1/3", 0.3066]], "relaxed_in": "r²SCAN", "starting_structure": "a calculated one from the Open Quantum Materials Database"}, "values": {"mean_charges_e": {"Sr": 1.31, "Hf": 1.5, "Cu": -1.24, "Al": 1.08}, "charges_of_unlike_sites_e": {"Cu1": -1.31, "Cu2": -1.16}, "mean_basin_volumes_Å3": {"Sr": 20.2, "Hf": 14.2, "Cu": 20.7, "Al": 12.2}}, "ground_state": {"method": "r²SCAN", "program": "our DFT code", "energy_above_hull_meV_per_atom": 79, "magnetic_order": "ferromagnetic", "kind_of_order_is_decided_in_this_method": false}, "notes_on_the_results": {"notes": ["The remaining notes are on the crystal's structure and ground state.", "The magnetic order is undecided, since no order with opposed spins was tried. DFT often gives a metal weak moments that the real one lacks, so this one's may not be real."]}, "run_times": {"this_property": ["Our DFT code, r²SCAN single point with Bader charges, 2 runs (8 atoms, 864 k-points, spin-polarised): 1.8 to 3.5 min each on 4 vCPUs (AMD EPYC)."]}}